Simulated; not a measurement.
{"formula": "Cr2AlSi3", "space_group": "P4mm", "property": "magnetic moments under pressure", "method": {"name": "r²SCAN, from cells of slightly less and more volume with the shape and atoms relaxed, at 0 K", "program": "dft", "known_error": "In our tests of r²SCAN on three strongly magnetic metals, the net moment's fall with pressure was within 12% of the measured one in two of them, but three times too small in YFe₂, and in 29 crystals whose d ln m/d ln V was 1 or more, another meta-GGA found no magnetic order in half, and typically differed by a factor of two in the rest."}, "notes": ["The remaining notes are on the crystal's structure and ground state.", "r²SCAN puts the magnetic metals Cr, Fe and Co too low in energy beside many of their compounds, so one that has been made can seem unstable, most of all where that element is among its competing phases.", "r²SCAN can give a metal moments that are too large, or that the real one lacks, and can choose the wrong order."], "caution": "The crystal's structure or ground state is in some doubt; see the notes after the results.", "values": {"log_moment_slope_with_log_volume": 1.44, "hydrostatic_bulk_modulus_GPa": 188}, "structure": {"cell": {"a": 3.059, "c": 7.769}, "sites": [["Cr", "1a", 0, 0, 0], ["Cr", "1b", 0.5, 0.5, 0.4775], ["Al", "1a", 0, 0, 0.6554], ["Si", "1a", 0, 0, 0.3295], ["Si", "1b", 0.5, 0.5, 0.1573], ["Si", "1b", 0.5, 0.5, 0.8388]], "relaxed_in": "r²SCAN", "starting_structure": "a guess, made by putting other elements into another crystal's structure, and relaxing or resizing it with learned potentials"}, "ground_state": {"method": "r²SCAN", "program": "dft", "energy_above_hull_meV_per_atom": 43, "magnetic_order": "ferromagnetic", "kind_of_order_is_decided_in_this_method": false}, "notes_on_the_results": {"notes": ["With 2% less and more volume (steps of 0.02 in ln V), and the shape and atoms relaxed, in the same magnetic order, the pressure changes by +3.92 and −3.60 GPa, which is a bulk modulus of 188 GPa. Each 1% of volume changes a by 0.35% and c by 0.30%.", "The integral of the spin density's size, which is 0.26 μB per atom, changes by −3.02% when squeezed and by +2.74% when stretched, so d ln m/d ln V is 1.44. The net moment changes by −0.009 and +0.005 μB per formula unit.", "The remaining notes are on the crystal's structure and ground state.", "The magnetic order is undecided, since the lowest states are too close to rank with confidence."]}, "run_times": {"this_property": ["r²SCAN relaxation in a fixed cell, 5 runs (6 atoms, 1,152 k-points, spin-polarised): from 6 s (3 steps) to 28 s (4 steps) on 16 vCPUs, summing to 71 s."]}}